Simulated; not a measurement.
{"formula": "Ba(N3)Cl", "space_group": "P2_1/m", "property": "refractive index and optical absorption", "method": {"name": "r²SCAN by independent particles, moved to HSE06's gap, without excitons, local fields, phonons or spin–orbit coupling", "program": "dft", "known_error": "In our tests on 54 crystals with direct gaps over 1.2 eV, it missed the refractive index measured below the gap by 3% on average, while Abbe numbers were about a quarter too high, and absorption near the edge was often only half the measured."}, "notes": ["Local fields, which are strong in a molecule or a molecular ion, would lower the index most along its bonds, and can halve the birefringence.", "The onsets rest on HSE06's gap, which is too narrow in such halides, and leave out excitons, which lower a real edge and so take back part of that error. In our tests on five, that gap lay from 1.5 eV under the measured edge of absorption to 0.3 above it.", "Coordinates of k are in the reciprocal axes of the conventional cell.", "The remaining notes are on the crystal's structure and ground state.", "r²SCAN makes azides too stable beside N₂. So an azide can seem stable though the real one would release energy by giving off N₂.", "The gap in r²SCAN is typically 20 to 30% too narrow, by our tests."], "values": {"refractive_index_at_long_wavelengths": 1.85, "electronic_permittivity": 3.42, "refractive_index_at_589_nm": 1.89, "refractive_index_at_589_nm_by_polarisation": {"along b": 1.67, "nearly perpendicular to the ab plane": 1.68, "at 5° from a": 2.26}, "birefringence_at_long_wavelengths": 0.536, "birefringence_at_589_nm": 0.591, "abbe_number": 31, "onset_of_direct_absorption_at_1_per_μm_eV": 5.55, "onset_above_band_gap_eV": 0.18, "onset_of_direct_absorption_at_10_per_μm_eV": 5.79, "direct_absorption_at_589_nm_per_μm": 0, "efficiency_of_an_ideal_solar_cell_0.5_μm_thick_by_direct_absorption_percent": 0.0}, "structure": {"cell": {"a": 5.6, "b": 4.519, "c": 7.838, "beta": 101.45}, "sites": [["Ba", "2e", 0.1842, 0.25, 0.2625], ["N", "2e", 0.1388, 0.25, 0.8788], ["N", "2e", 0.3457, 0.25, 0.8669], ["N", "2e", 0.5507, 0.25, 0.8572], ["Cl", "2e", 0.7373, 0.25, 0.4467]], "relaxed_in": "r²SCAN", "starting_structure": "a calculated one from the Materials Project"}, "ground_state": {"method": "r²SCAN", "program": "dft", "energy_above_hull_meV_per_atom": 20, "magnetic_order": "none"}, "notes_on_the_results": {"notes": ["Every transition is moved up by 0.85 eV, which makes the least direct gap 5.55 eV, as in HSE06. The band gap in HSE06 is 5.36 eV, and without phonons nothing is absorbed between the two.", "The transition across r²SCAN's least direct gap, at a point near k = (0.04, 0, −0.46), is allowed: its Kane energy 2|p|²/m is 1.24 eV, as a mean over polarisations. Another strong transition lies only 0.09 eV higher, and isn't counted.", "Some polarisation reaches 1 per μm at 5.55 eV, and at 5.99 eV all of them do, a spread of 0.44 eV. The first polarisation lies at 6° from a and the last nearly perpendicular to the ab plane, 88° apart.", "Up to 13 eV, the mean ε₂, smoothed, has peaks of 8.7 at 6.6 eV, 4.1 at 9.2 eV and 3.0 at 12.7 eV."]}, "run_times": {"this_property": ["HSE06 single point with band energies (10 atoms, 24 k-points, bands at 5 k-points): 11 s on 16 vCPUs (AMD EPYC).", "r²SCAN single point with independent-particle optics, 2 runs (10 atoms, 80 k-points): 12 s (1 k-point for the optics, 33 empty bands) and 6.8 min (49 empty bands) on 4 vCPUs (AMD EPYC).", "Together these used 31 vCPU-minutes."]}}